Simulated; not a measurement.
{"formula": "K2SnS6O21", "space_group": "P-3", "property": "relaxed structure and formation energy", "method": {"name": "r²SCAN", "program": "dft", "known_error": "On oxides and halides in our tests, it missed measured formation enthalpies by 0.07 eV per atom and volumes by 1% on average. Its competing phases and elements may have used any of our builds. Put on one zero, their energies agreed within 0.13 meV per atom in nine of ten, but about one magnetic run in fifty ended in another state."}, "notes": ["A learned potential took the relaxation's first steps, and DFT finished it. No distortion of lower symmetry was looked for, except any that an order of spins or orbitals brings, so the crystal may be unstable against one.", "The values with spin–orbit coupling rest on a further run, with no atom moved. All the others leave it out.", "The hull is built from a list of measured and predicted phases of these elements, in the same method. Most of those were relaxed by a learned potential and then loosely by DFT, which in a few left the potential's cell as it was.", "A label such as K1 counts that element's sites, in the structure's order.", "Our list of phases has no other structure of this formula, so none was compared.", "The gap in r²SCAN is typically 20 to 30% too narrow, by our tests."], "structure": {"cell": {"a": 9.907, "c": 10.766}, "sites": [["K", "2d", "1/3", "2/3", 0.0591], ["K", "2d", "1/3", "2/3", 0.636], ["Sn", "2c", 0, 0, 0.2595], ["S", "6g", 0.0574, 0.3372, 0.8437], ["S", "6g", 0.1669, 0.8096, 0.3528], ["O", "6g", 0.0024, 0.6658, 0.2995], ["O", "6g", 0.0495, 0.6553, 0.0724], ["O", "6g", 0.053, 0.1836, 0.8557], ["O", "6g", 0.063, 0.1894, 0.3712], ["O", "6g", 0.1505, 0.4342, 0.2602], ["O", "6g", 0.1818, 0.7529, 0.4704], ["O", "6g", 0.2133, 0.4648, 0.8381]], "relaxed_in": "r²SCAN", "before_relaxation": {"source": "a calculated one from the Materials Project", "space_group": "P-3", "cell": {"a": 10.113, "c": 11.067}, "sites": [["K", "2d", "1/3", "2/3", 0.06], ["K", "2d", "1/3", "2/3", 0.6353], ["Sn", "2c", 0, 0, 0.2598], ["S", "6g", 0.0566, 0.3351, 0.8423], ["S", "6g", 0.1644, 0.8087, 0.3524], ["O", "6g", 0.0024, 0.6658, 0.2983], ["O", "6g", 0.047, 0.6561, 0.0745], ["O", "6g", 0.0513, 0.1828, 0.8537], ["O", "6g", 0.0658, 0.1894, 0.3694], ["O", "6g", 0.1524, 0.4338, 0.2633], ["O", "6g", 0.1766, 0.7526, 0.4681], ["O", "6g", 0.2107, 0.4606, 0.8363]]}}, "values": {"formation_energy_eV_per_atom": -1.518, "energy_above_hull_meV_per_atom": 0, "cohesive_energy_eV_per_atom": 4.26, "band_gap_eV": 4.56, "gap_is_direct": true, "least_direct_gap_eV": 4.56, "density_g_per_cm3": 2.63, "volume_Å3_per_atom": 15.25, "magnetic_order": "none", "formation_energy_with_spin_orbit_eV_per_atom": -1.517, "band_gap_with_spin_orbit_eV": 4.57, "least_direct_gap_with_spin_orbit_eV": 4.57, "dimensions_of_bonding": 3, "is_polar": false, "nearest_neighbours_Å": {"S–O": 1.42, "Sn–O": 2.04, "K–O": 2.73}, "neighbours": {"K1": "9 O (3 at 2.76, 3 at 2.95 and 3 at 3.02 Å)", "K2": "9 O (3 at 2.73, 3 at 2.79 and 3 at 3.38 Å)", "Sn": "6 O (3 at 2.04 and 3 at 2.05 Å) [SnO₆ octahedron, angles 87 to 94°]", "S1 and S2": "4 O at 1.42 to 1.65 Å", "O1": "2 S at 1.64 and 1.65 Å (122° apart) and 1 K at 3.38 Å", "O2, O5 and O6": "1 S at 1.42 to 1.43 Å and 1 K at 2.73 to 3.02 Å", "O3 and O4": "1 S at 1.51 to 1.52 Å and 1 Sn at 2.04 to 2.05 Å (S–O–Sn 129 to 135°)", "O7": "1 S at 1.43 Å and 2 K at 2.79 and 2.95 Å"}, "shortest_distances_of_other_pairs_Å": {"K–S": 3.77}, "lowest_mixture_of_other_formulas": [{"formula": "K2S5O16", "space_group": "Pbcn", "share_of_atoms": 0.511, "formation_energy_eV_per_atom": -1.473, "structure_is_from": "the Materials Project"}, {"formula": "Sn(SO4)2", "space_group": "Pbca", "share_of_atoms": 0.367, "formation_energy_eV_per_atom": -1.45, "structure_is_from": "the Materials Project"}, {"formula": "K2S2O7", "space_group": "C2/c", "share_of_atoms": 0.122, "formation_energy_eV_per_atom": -1.808, "structure_is_from": "the Materials Project"}], "energy_above_that_mixture_meV_per_atom": -13}, "notes_on_the_results": {"notes": ["Through its 6 O, Sn shares corners with 6 S. Through its 4 O, each S shares corners with 1 Sn and 1 S (S–O–S 122°). That count leaves out K.", "The formation energy is relative to bcc K, grey Sn, orthorhombic S₈ and O₂ molecules.", "The relaxed crystal is itself among the listed phases, one from the Materials Project, and the Materials Project or the COD lists a sample in its space group.", "No moments survive from a start with parallel spins.", "The band gap is direct, at Γ."]}, "run_times": {"relaxation_and_ground_state": ["The learned potential PET-MAD, first guess at the structure, which DFT may not use (60 atoms): 23 s on 4 vCPUs (Intel Xeon).", "r²SCAN single point, 2 runs (60 atoms): 14 s (12 k-points, spin-polarised) and 19 s (4×4×4 k-mesh) on 16 vCPUs (AMD EPYC).", "r²SCAN single point (60 atoms, 9 k-points): 16 s on 4 vCPUs (AMD EPYC).", "r²SCAN relaxation (60 atoms, 12 k-points, 8 steps): 23 s on 16 vCPUs (AMD EPYC).", "r²SCAN single point with band energies, 2 runs (60 atoms, 12 k-points): 18 s (bands at 16 k-points) and 21 s (bands at 21 k-points) on 16 vCPUs (AMD EPYC).", "r²SCAN+SOC single point with band energies (60 atoms, 9 k-points, bands at 9 k-points): 38 s on 16 vCPUs (AMD EPYC).", "Together these used 38 vCPU-minutes."]}}